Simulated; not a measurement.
{"formula": "Sm2O3", "space_group": "Ia-3", "property": "large polarons", "method": {"name": "r²SCAN, by Fröhlich's model and Feynman's solution of it, from the band masses, the Born charges and the vibrations at Γ", "program": "our DFT code", "known_error": "In our tests on six simple semiconductors and halides, the electrons' coupling lay within 20% of the value that follows from measurements in five (listed by Devreese, arXiv:cond-mat/0004497) and was half of it in CuCl (whose measured phonon we took from memory), and holes, edges of d or f bands and compounds of Pb, Bi or Po weren't tested; none of those tests used our PAW files with 4f in the core."}, "notes": ["With 4f held in the core, the band edges are those of the other electrons, and the real crystal may have a 4f level between them.", "Masses are in electron masses, at the polar phonons' energy from each band edge, and α is the Fröhlich coupling. The model leaves out short-range forces, which can trap a carrier whatever its α.", "Here k is in the reciprocal vectors of the cell that is given.", "The remaining notes are on the crystal's structure and ground state.", "Sm is calculated as trivalent, with its 4f electrons held in the core, so their moment and levels are left out. Its PAW file is pslibrary's, regenerated with an added f projector that was set by agreement with VASP.", "Sm's empty 4f level may really lie below the conduction band, and narrow the gap.", "The gap in r²SCAN is usually too narrow, unless a real 4f level lies inside it."], "values": {"electron_frohlich_coupling": 1.9, "electron_polaron_binding_meV": 131, "electron_polaron_mass_m_e": 0.79, "hole_frohlich_coupling": null, "hole_polaron_binding_meV": null, "hole_polaron_mass_m_e": null, "mean_longitudinal_polar_phonon_meV": 67}, "structure": {"cell": {"a": 10.933}, "sites": [["Sm", "8a", 0, 0, 0], ["Sm", "24d", 0.2814, 0, 0.25], ["O", "48e", 0.0998, 0.1408, 0.6289]], "relaxed_in": "r²SCAN", "starting_structure": "a calculated one from the Materials Project"}, "ground_state": {"method": "r²SCAN", "program": "our DFT code", "energy_above_hull_meV_per_atom": 0, "magnetic_order_without_4f_moments": "none"}, "notes_on_the_results": {"notes": ["ε∞ is 3.92 and ε₀ is 13.8, and 1/ε∞ − 1/ε₀, as a mean over directions, is 0.183. The longitudinal polar modes that screen most lie at about 68 meV.", "Electrons, at Γ: the conductivity mass is 0.55, and α uses ⟨√m⟩² = 0.53. Summed over the polar modes, α is 1.90, and with a mean phonon of 67 meV the length √(ħ/2mω) is 10.3 Å. The polaron is bound by 131 meV, and its mass is 0.79.", "Holes, at a point near k = (0.5, 0, 0): the conductivity mass is 6.5, and α uses ⟨√m⟩² = 5.3, over 2 bands. Summed over the polar modes, α is 5.98, and with a mean phonon of 67 meV the length √(ħ/2mω) is 3.3 Å. The polaron is bound by 449 meV, and its mass is 47. The bands' mixing, which is left out, would make the polaron heavier. By direction and band, the masses run from about 1.8 to 18 or more, so one mass stands for them only roughly. The polaron's binding and mass are unsure, since so strongly coupled a carrier may well trap itself and hop, which a large polaron's model doesn't describe. None of these numbers for the holes counts as a value, since in some directions their band turns back short of the energy at which its mass is fitted, so that the fitted masses jump from one direction to the next.", "Each band within 0.12 eV of an edge is calculated out to 0.4 Å⁻¹ from it, and interpolated smoothly between the calculated directions. The conductivity mass is from the carriers' mean squared speed in those bands, by Boltzmann's weights. Their kT is set to two fifths of the phonons' energy, so that a parabolic band's current would be carried at that energy.", "For the coupling and the range of masses, a band is taken as a parabola in each direction, which understates α and the polaron's mass where it flattens further out. Where it doesn't reach the phonons' energy, the parabola is fitted where it comes nearest to that, and is rough. In the coupling, a split-off band counts by its Boltzmann factor at 300 K, or is left out if it's over 0.04 eV away and flat in some direction. A polaron's mass is the conductivity mass times the factor that Feynman's whole solution gives for the ellipsoid that best fits its band."]}, "run_times": {"this_property": ["Our DFT code, r²SCAN DFPT Γ-point phonons, permittivity and Born charges with their ground state (40 atoms, 3×3×3 k-mesh): 37 min on 16 vCPUs (Intel Xeon).", "Our DFT code, r²SCAN single point with band energies, 2 runs (40 atoms, 3×3×3 k-mesh): 55 s (bands at 56 k-points) and 56 s (bands at 98 k-points) on 16 vCPUs (Intel Xeon).", "Together these used 10 vCPU-hours."]}}